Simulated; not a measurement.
{"material": "amorphous TiO₂ on Si", "family": "amorphous insulators on silicon, germanium and other cubic channels", "design": {"channel": "Si", "host": "Ti", "guest": null, "share": 0.4, "nitrogen": 0}, "what": "one periodic stack of amorphous TiO₂ and Si(001), with two interfaces", "formula": "Ti38O92Si88", "method": "A stack is periodic, with two abrupt interfaces on Si(001), and has no native oxide, interlayer, hydrogen or fixed charge. The insulator has just enough extra anions to take the electrons of the faces' cut bonds. The insulator was melted and quenched between the faces by the learned potential PET-MAD, with every mass set to 25 u, under restraints that keep the channel whole, its back bonds free of anions, the anions apart and the film unpolarised. Then r²SCAN relaxed it for up to about eight steps at one k-point, with the channel's inner planes held, and lined up the two sides by the potentials at their atoms. The insulator's edges are medians over 6 cells of the glass alone, which PET-MAD quenched and r²SCAN relaxed. They are from PBE0 with 1/ε∞ of exact exchange, in one snapshot of PET-MAD's zero-point and 300 K vibrations. The channel's edges are HSE06's at r²SCAN's lattice, with the valence edge raised as spin–orbit coupling raises r²SCAN's. The code is our DFT code, but for the channel's lattice and spin–orbit shift and the glass's ε∞, which are VASP's.", "check_against_measurements": {"summary": "This method failed its check, against internal photoemission from one group on 12 channels and photoemission from seven groups on silicon. Between channels, a change in the insulator's conduction edge over the channel's valence edge was 0.68 eV off (root mean square), where 0.5 was allowed and predicting no change gives 0.70. A change of insulator was 0.69 eV off for electrons, against 0.64, and 0.87 for holes, against 0.92. Without silica, both were about twice as far off as predicting no change. Against internal photoemission, the conduction edges of insulators other than silica lay 0.5 eV too low on silicon, on average, and 0.5 eV too high on germanium. Barriers for holes were 0.7 eV too high on average, and Al₂O₃'s and HfO₂'s on silicon 0.9 to 2.3 eV too high. Nine of the alloy channels weren't compared, SiGe among them. The channel's gap, which the barrier for electrons subtracts, is unchecked, as are the density, the permittivity and the bonds.", "properties": {}}, "caveats": ["The potential feels no long-range field, and it sets where the ions near the interface end up, and so the interface's dipole. Melting eight pairs again in r²SCAN moved their mean barriers by up to 0.7 eV, and the standard errors leave that out.", "A stack has a gap if r²SCAN gives it over 0.3 eV at its one k-point. The others are averaged in, and the mean is unsound if they are the majority.", "By our own rule, a cell is partly crystallised if its cations' strongest Bragg peak is over half a perfect crystal's. Glassy ones have 0.15 to 0.4 of it, and some lie between.", "The hybrid's gaps of these glasses can miss those of real films by about 2 eV either way. Silica's is 9.9 eV against a measured 8.9 (Afanas'ev and Stesmans, 2000)."], "against_photoemission": "In this design's mean, the barrier for holes is 1.27 eV above one group's measured value.", "this_stack": {"electron_barrier_ev": null, "hole_barrier_ev": null, "r2scan_gap_at_one_k_point_ev": 0.088}, "mean_of_all_stacks": {"electron_barrier_ev": null, "hole_barrier_ev": null, "percent_with_a_gap": 20.0}, "partly_crystallised": false, "strongest_bragg_peak_of_the_cations": 0.205, "mean_atom_of_the_channel_faces": {"bonds_to_insulator_anions": 2.062, "bonds_to_insulator_cations": 0.0, "bonds_along_the_face": 0.0, "share_with_under_four_bonds": 0.0}, "largest_force_left_ev_angstrom": 0.052, "quench_ps": 13.8, "structure_from_learned_potential": {"lattice_angstrom": [[10.88, 0.0, 0.0], [0.0, 10.88, 0.0], [0.0, 0.0, 31.466]], "sites_fractional": [["Si", 0.0119, 0.0134, 0.4337], ["Si", 0.2198, 0.2183, 0.4299], ["Si", 0.9901, 0.4775, 0.4367], ["Si", 0.2612, 0.7704, 0.4244], ["Si", 0.4763, 0.9676, 0.4287], ["Si", 0.7767, 0.2738, 0.4357], ["Si", 0.523, 0.5214, 0.4311], ["Si", 0.7285, 0.7304, 0.4356], ["Si", 0.1217, 0.3707, 0.3892], ["Si", 0.3744, 0.1218, 0.3891], ["Si", 0.1171, 0.8799, 0.386], ["Si", 0.375, 0.6208, 0.3879], ["Si", 0.6309, 0.3752, 0.3905], ["Si", 0.873, 0.1255, 0.391], ["Si", 0.6276, 0.8686, 0.3886], ["Si", 0.8783, 0.6236, 0.3937], ["Si", 0.9965, 0.2479, 0.3458], ["Si", 0.2495, 0.0008, 0.3446], ["Si", 0.9955, 0.7468, 0.3465], ["Si", 0.248, 0.496, 0.3462], ["Si", 0.5014, 0.2509, 0.3475], ["Si", 0.7496, 0.0004, 0.347], ["Si", 0.4996, 0.7481, 0.345], ["Si", 0.7539, 0.5018, 0.347], ["Si", 0.125, 0.125, 0.3025], ["Si", 0.375, 0.375, 0.3025], ["Si", 0.125, 0.625, 0.3025], ["Si", 0.375, 0.875, 0.3025], ["Si", 0.625, 0.125, 0.3025], ["Si", 0.875, 0.375, 0.3025], ["Si", 0.625, 0.625, 0.3025], ["Si", 0.875, 0.875, 0.3025], ["Si", 0.0, 0.0, 0.2593], ["Si", 0.25, 0.25, 0.2593], ["Si", 0.0, 0.5, 0.2593], ["Si", 0.25, 0.75, 0.2593], ["Si", 0.5, 0.0, 0.2593], ["Si", 0.75, 0.25, 0.2593], ["Si", 0.5, 0.5, 0.2593], ["Si", 0.75, 0.75, 0.2593], ["Si", 0.125, 0.375, 0.2161], ["Si", 0.375, 0.125, 0.2161], ["Si", 0.125, 0.875, 0.2161], ["Si", 0.375, 0.625, 0.2161], ["Si", 0.625, 0.375, 0.2161], ["Si", 0.875, 0.125, 0.2161], ["Si", 0.625, 0.875, 0.2161], ["Si", 0.875, 0.625, 0.2161], ["Si", 0.0, 0.25, 0.1729], ["Si", 0.25, 0.0, 0.1729], ["Si", 0.0, 0.75, 0.1729], ["Si", 0.25, 0.5, 0.1729], ["Si", 0.5, 0.25, 0.1729], ["Si", 0.75, 0.0, 0.1729], ["Si", 0.5, 0.75, 0.1729], ["Si", 0.75, 0.5, 0.1729], ["Si", 0.125, 0.125, 0.1297], ["Si", 0.375, 0.375, 0.1297], ["Si", 0.125, 0.625, 0.1297], ["Si", 0.375, 0.875, 0.1297], ["Si", 0.625, 0.125, 0.1297], ["Si", 0.875, 0.375, 0.1297], ["Si", 0.625, 0.625, 0.1297], ["Si", 0.875, 0.875, 0.1297], ["Si", 0.0025, 0.9956, 0.0869], ["Si", 0.2455, 0.2529, 0.0858], ["Si", 0.9969, 0.5039, 0.083], ["Si", 0.2568, 0.7443, 0.0862], ["Si", 0.4963, 0.0014, 0.0863], ["Si", 0.7522, 0.2531, 0.0862], ["Si", 0.5038, 0.5, 0.0857], ["Si", 0.747, 0.7553, 0.086], ["Si", 0.1188, 0.3723, 0.0389], ["Si", 0.3852, 0.1401, 0.0445], ["Si", 0.142, 0.8786, 0.0452], ["Si", 0.3761, 0.6179, 0.0406], ["Si", 0.64, 0.3879, 0.0418], ["Si", 0.8707, 0.1174, 0.045], ["Si", 0.6175, 0.8755, 0.042], ["Si", 0.8767, 0.6444, 0.0409], ["Si", 0.0178, 0.209, 0.0001], ["Si", 0.2492, 0.0263, 0.0028], ["Si", 0.0095, 0.7744, 0.9999], ["Si", 0.2794, 0.4612, 0.9984], ["Si", 0.5133, 0.2691, 0.9983], ["Si", 0.7051, 0.0357, 0.0017], ["Si", 0.5182, 0.7289, 0.9977], ["Si", 0.7406, 0.5392, 0.9948], ["O", 0.5385, 0.4905, 0.6442], ["O", 0.9759, 0.1386, 0.6387], ["Ti", 0.1782, 0.8896, 0.74], ["Ti", 0.5343, 0.1037, 0.8481], ["O", 0.7257, 0.2225, 0.4806], ["O", 0.7758, 0.7878, 0.4794], ["Ti", 0.2783, 0.199, 0.5833], ["O", 0.3897, 0.7307, 0.8477], ["O", 0.6235, 0.6296, 0.9839], ["O", 0.5652, 0.3121, 0.9499], ["O", 0.7521, 0.0042, 0.953], ["O", 0.7462, 0.8369, 0.5634], ["Ti", 0.1128, 0.179, 0.6734], ["Ti", 0.4995, 0.4061, 0.594], ["O", 0.6446, 0.4996, 0.7335], ["O", 0.6059, 0.7216, 0.6992], ["O", 0.9308, 0.0929, 0.7899], ["O", 0.2445, 0.6692, 0.5522], ["Ti", 0.6121, 0.8703, 0.5915], ["O", 0.7713, 0.6619, 0.7833], ["Ti", 0.8448, 0.0538, 0.8431], ["O", 0.8022, 0.5138, 0.9482], ["O", 0.7012, 0.245, 0.7138], ["O", 0.445, 0.5062, 0.8942], ["Ti", 0.1505, 0.6192, 0.9215], ["O", 0.4748, 0.8475, 0.5493], ["Ti", 0.8626, 0.9576, 0.7487], ["O", 0.8823, 0.3764, 0.4471], ["O", 0.841, 0.2123, 0.5561], ["O", 0.7072, 0.1738, 0.6309], ["Ti", 0.4774, 0.4667, 0.7598], ["O", 0.4711, 0.5559, 0.5623], ["Ti", 0.7738, 0.3416, 0.8284], ["Ti", 0.3607, 0.8656, 0.9193], ["O", 0.1187, 0.1161, 0.4451], ["O", 0.2756, 0.2791, 0.4728], ["O", 0.5222, 0.9968, 0.4764], ["O", 0.6656, 0.0048, 0.7417], ["Ti", 0.7545, 0.6649, 0.726], ["O", 0.6132, 0.0579, 0.5623], ["O", 0.57, 0.8156, 0.8013], ["Ti", 0.1233, 0.6534, 0.5117], ["O", 0.2121, 0.5416, 0.8644], ["O", 0.3961, 0.5739, 0.7171], ["O", 0.4744, 0.3032, 0.7492], ["O", 0.9372, 0.9991, 0.8857], ["Ti", 0.5934, 0.9067, 0.7], ["Ti", 0.323, 0.9679, 0.6589], ["O", 0.113, 0.3363, 0.6543], ["O", 0.7499, 0.6883, 0.8736], ["O", 0.8697, 0.2301, 0.8494], ["O", 0.878, 0.0644, 0.7062], ["O", 0.5248, 0.5115, 0.8127], ["O", 0.0763, 0.2248, 0.7302], ["O", 0.8663, 0.5516, 0.705], ["O", 0.344, 0.3528, 0.5598], ["O", 0.3321, 0.639, 0.634], ["Ti", 0.9714, 0.1308, 0.5774], ["O", 0.5028, 0.0904, 0.6924], ["O", 0.1957, 0.7272, 0.468], ["O", 0.4546, 0.2482, 0.6173], ["O", 0.303, 0.975, 0.9572], ["Ti", 0.8805, 0.8601, 0.521], ["O", 0.4204, 0.8682, 0.6922], ["O", 0.9515, 0.9531, 0.4751], ["O", 0.8765, 0.3479, 0.6743], ["O", 0.0965, 0.614, 0.7907], ["Ti", 0.4727, 0.0205, 0.5305], ["Ti", 0.0193, 0.4662, 0.6745], ["O", 0.383, 0.3572, 0.9913], ["O", 0.6222, 0.6263, 0.4454], ["O", 0.951, 0.9811, 0.5587], ["Ti", 0.6829, 0.2137, 0.537], ["O", 0.6862, 0.0529, 0.863], ["O", 0.0566, 0.521, 0.4807], ["O", 0.8598, 0.3486, 0.7701], ["O", 0.2034, 0.0193, 0.7041], ["O", 0.481, 0.0589, 0.7951], ["O", 0.0007, 0.5818, 0.8911], ["O", 0.8831, 0.4799, 0.8374], ["O", 0.4374, 0.9959, 0.6161], ["O", 0.4663, 0.4574, 0.4733], ["O", 0.0874, 0.3513, 0.8137], ["O", 0.4802, 0.2468, 0.8688], ["O", 0.2328, 0.7653, 0.9128], ["Ti", 0.8263, 0.5502, 0.891], ["O", 0.431, 0.966, 0.8706], ["Ti", 0.9122, 0.026, 0.9422], ["O", 0.5992, 0.1365, 0.9958], ["O", 0.965, 0.8928, 0.9713], ["Ti", 0.5464, 0.1159, 0.6376], ["Ti", 0.2132, 0.5835, 0.75], ["O", 0.6505, 0.9425, 0.6474], ["Ti", 0.1887, 0.7044, 0.6527], ["O", 0.6551, 0.2289, 0.8018], ["Ti", 0.0002, 0.2477, 0.7795], ["Ti", 0.7198, 0.7676, 0.822], ["Ti", 0.4022, 0.3312, 0.5041], ["Ti", 0.4847, 0.6292, 0.6685], ["O", 0.4681, 0.7856, 0.9526], ["O", 0.534, 0.7355, 0.6174], ["O", 0.5052, 0.2069, 0.5118], ["O", 0.6984, 0.416, 0.8764], ["Ti", 0.4215, 0.8736, 0.818], ["O", 0.2343, 0.5058, 0.9515], ["O", 0.0588, 0.5999, 0.6422], ["O", 0.3665, 0.8689, 0.4374], ["O", 0.2449, 0.1309, 0.6384], ["O", 0.125, 0.4832, 0.7182], ["O", 0.992, 0.7398, 0.5284], ["O", 0.2863, 0.8785, 0.7839], ["Ti", 0.544, 0.3746, 0.8993], ["Ti", 0.382, 0.5643, 0.8448], ["O", 0.1202, 0.2073, 0.567], ["O", 0.0664, 0.673, 0.9682], ["Ti", 0.7742, 0.3979, 0.722], ["O", 0.1923, 0.7308, 0.7121], ["O", 0.1357, 0.1183, 0.9904], ["Ti", 0.4015, 0.6947, 0.575], ["O", 0.315, 0.5034, 0.7877], ["O", 0.2112, 0.8592, 0.6344], ["O", 0.8142, 0.904, 0.8097], ["O", 0.8056, 0.8218, 0.7178], ["O", 0.0226, 0.894, 0.7531], ["Ti", 0.5756, 0.1644, 0.7538], ["O", 0.6281, 0.3557, 0.5633], ["Ti", 0.0649, 0.5089, 0.8348], ["O", 0.323, 0.0846, 0.5454], ["O", 0.9477, 0.1916, 0.9539], ["Ti", 0.8203, 0.1842, 0.6706]]}, "structure_after_r2scan": {"lattice_angstrom": [[10.88, 0.0, 0.0], [0.0, 10.88, 0.0], [0.0, 0.0, 31.466]], "sites_fractional": [["Si", 0.0126, 0.0128, 0.4333], ["Si", 0.2174, 0.2162, 0.4288], ["Si", 0.9881, 0.4749, 0.4359], ["Si", 0.2621, 0.7713, 0.4253], ["Si", 0.4759, 0.9653, 0.4286], ["Si", 0.7758, 0.2759, 0.4336], ["Si", 0.5242, 0.522, 0.43], ["Si", 0.727, 0.7277, 0.4341], ["Si", 0.1209, 0.37, 0.389], ["Si", 0.3752, 0.1213, 0.3897], ["Si", 0.1177, 0.8784, 0.3866], ["Si", 0.3736, 0.6212, 0.3886], ["Si", 0.6302, 0.3762, 0.3895], ["Si", 0.8722, 0.1243, 0.3913], ["Si", 0.6267, 0.8679, 0.3884], ["Si", 0.8785, 0.6227, 0.3936], ["Si", 0.9957, 0.2468, 0.3456], ["Si", 0.2495, 0.0003, 0.3448], ["Si", 0.9959, 0.7466, 0.3464], ["Si", 0.2478, 0.4961, 0.3462], ["Si", 0.5008, 0.2503, 0.3471], ["Si", 0.749, 0.9999, 0.3467], ["Si", 0.4983, 0.7474, 0.3449], ["Si", 0.7544, 0.5022, 0.3464], ["Si", 0.125, 0.125, 0.3025], ["Si", 0.375, 0.375, 0.3025], ["Si", 0.125, 0.625, 0.3025], ["Si", 0.375, 0.875, 0.3025], ["Si", 0.625, 0.125, 0.3025], ["Si", 0.875, 0.375, 0.3025], ["Si", 0.625, 0.625, 0.3025], ["Si", 0.875, 0.875, 0.3025], ["Si", 0.0, 0.0, 0.2593], ["Si", 0.25, 0.25, 0.2593], ["Si", 0.0, 0.5, 0.2593], ["Si", 0.25, 0.75, 0.2593], ["Si", 0.5, 0.0, 0.2593], ["Si", 0.75, 0.25, 0.2593], ["Si", 0.5, 0.5, 0.2593], ["Si", 0.75, 0.75, 0.2593], ["Si", 0.125, 0.375, 0.2161], ["Si", 0.375, 0.125, 0.2161], ["Si", 0.125, 0.875, 0.2161], ["Si", 0.375, 0.625, 0.2161], ["Si", 0.625, 0.375, 0.2161], ["Si", 0.875, 0.125, 0.2161], ["Si", 0.625, 0.875, 0.2161], ["Si", 0.875, 0.625, 0.2161], ["Si", 0.0, 0.25, 0.1729], ["Si", 0.25, 0.0, 0.1729], ["Si", 0.0, 0.75, 0.1729], ["Si", 0.25, 0.5, 0.1729], ["Si", 0.5, 0.25, 0.1729], ["Si", 0.75, 0.0, 0.1729], ["Si", 0.5, 0.75, 0.1729], ["Si", 0.75, 0.5, 0.1729], ["Si", 0.125, 0.125, 0.1297], ["Si", 0.375, 0.375, 0.1297], ["Si", 0.125, 0.625, 0.1297], ["Si", 0.375, 0.875, 0.1297], ["Si", 0.625, 0.125, 0.1297], ["Si", 0.875, 0.375, 0.1297], ["Si", 0.625, 0.625, 0.1297], ["Si", 0.875, 0.875, 0.1297], ["Si", 0.0008, 0.9958, 0.0871], ["Si", 0.2445, 0.2527, 0.0862], ["Si", 0.9967, 0.5048, 0.0837], ["Si", 0.2564, 0.7441, 0.0868], ["Si", 0.497, 0.0006, 0.0869], ["Si", 0.7514, 0.2532, 0.0866], ["Si", 0.5038, 0.5004, 0.0861], ["Si", 0.7482, 0.7545, 0.086], ["Si", 0.116, 0.3733, 0.0397], ["Si", 0.3836, 0.1375, 0.0454], ["Si", 0.1395, 0.8764, 0.046], ["Si", 0.3757, 0.6185, 0.0412], ["Si", 0.6391, 0.3872, 0.0425], ["Si", 0.8688, 0.1179, 0.045], ["Si", 0.6186, 0.8757, 0.0425], ["Si", 0.878, 0.6431, 0.0405], ["Si", 0.0159, 0.2101, 0.0012], ["Si", 0.244, 0.025, 0.0055], ["Si", 0.0099, 0.7743, 0.9998], ["Si", 0.2788, 0.4604, 0.0008], ["Si", 0.5096, 0.2671, 0.0014], ["Si", 0.7039, 0.0364, 0.0022], ["Si", 0.5196, 0.7278, 0.9996], ["Si", 0.7389, 0.5369, 0.9967], ["O", 0.5381, 0.4799, 0.6411], ["O", 0.9698, 0.1271, 0.6387], ["Ti", 0.2217, 0.8844, 0.7308], ["Ti", 0.5616, 0.1247, 0.8363], ["O", 0.7186, 0.223, 0.4783], ["O", 0.7758, 0.7871, 0.478], ["Ti", 0.2587, 0.1993, 0.5751], ["O", 0.3803, 0.6999, 0.8326], ["O", 0.6241, 0.6286, 0.9848], ["O", 0.5598, 0.3175, 0.9523], ["O", 0.751, 0.0063, 0.9532], ["O", 0.7421, 0.8345, 0.562], ["Ti", 0.1075, 0.1741, 0.6709], ["Ti", 0.4952, 0.4013, 0.5905], ["O", 0.6324, 0.4817, 0.7287], ["O", 0.5988, 0.7205, 0.6979], ["O", 0.9448, 0.0763, 0.7883], ["O", 0.2375, 0.6612, 0.5537], ["Ti", 0.6077, 0.8638, 0.5893], ["O", 0.7444, 0.6427, 0.7825], ["Ti", 0.8542, 0.0393, 0.8406], ["O", 0.8005, 0.5084, 0.9495], ["O", 0.6971, 0.2241, 0.7148], ["O", 0.4468, 0.496, 0.8906], ["Ti", 0.1516, 0.611, 0.9216], ["O", 0.4677, 0.8405, 0.5478], ["Ti", 0.9038, 0.9298, 0.7492], ["O", 0.8803, 0.3757, 0.4487], ["O", 0.8258, 0.1953, 0.5556], ["O", 0.703, 0.1647, 0.6318], ["Ti", 0.4682, 0.4474, 0.7549], ["O", 0.4673, 0.5509, 0.5601], ["Ti", 0.7732, 0.338, 0.8269], ["Ti", 0.3548, 0.8625, 0.9228], ["O", 0.1186, 0.1147, 0.4462], ["O", 0.2707, 0.2793, 0.4725], ["O", 0.528, 0.9931, 0.4765], ["O", 0.6285, 0.9725, 0.7362], ["Ti", 0.7474, 0.6558, 0.7248], ["O", 0.5996, 0.0526, 0.5635], ["O", 0.5845, 0.8234, 0.8136], ["Ti", 0.1198, 0.6492, 0.5108], ["O", 0.2115, 0.5191, 0.8634], ["O", 0.3944, 0.5619, 0.7138], ["O", 0.4608, 0.2849, 0.7427], ["O", 0.9398, 0.997, 0.8859], ["Ti", 0.5587, 0.8995, 0.6932], ["Ti", 0.296, 0.9678, 0.6482], ["O", 0.1088, 0.3309, 0.6517], ["O", 0.7612, 0.6776, 0.874], ["O", 0.87, 0.2203, 0.8434], ["O", 0.8652, 0.0363, 0.7072], ["O", 0.5178, 0.4771, 0.8085], ["O", 0.0605, 0.215, 0.7265], ["O", 0.8541, 0.5359, 0.7029], ["O", 0.3375, 0.3508, 0.557], ["O", 0.3283, 0.6306, 0.6329], ["Ti", 0.9606, 0.1227, 0.5764], ["O", 0.495, 0.0902, 0.6871], ["O", 0.1955, 0.7276, 0.4692], ["O", 0.4524, 0.242, 0.6133], ["O", 0.2907, 0.9718, 0.9591], ["Ti", 0.8793, 0.8565, 0.5183], ["O", 0.3805, 0.8703, 0.6908], ["O", 0.9543, 0.9532, 0.4758], ["O", 0.871, 0.3281, 0.6743], ["O", 0.0934, 0.6031, 0.7913], ["Ti", 0.464, 0.013, 0.5287], ["Ti", 0.0089, 0.4543, 0.6735], ["O", 0.3782, 0.353, 0.9937], ["O", 0.6213, 0.6257, 0.4467], ["O", 0.9498, 0.9726, 0.56], ["Ti", 0.6721, 0.2097, 0.5331], ["O", 0.6942, 0.038, 0.8563], ["O", 0.0563, 0.5182, 0.4801], ["O", 0.8541, 0.3408, 0.7679], ["O", 0.2067, 0.0292, 0.6976], ["O", 0.4774, 0.0633, 0.7914], ["O", 0.003, 0.5611, 0.8912], ["O", 0.8824, 0.4705, 0.8362], ["O", 0.4292, 0.9831, 0.614], ["O", 0.4681, 0.4547, 0.4723], ["O", 0.0844, 0.3377, 0.8115], ["O", 0.4869, 0.231, 0.8716], ["O", 0.2414, 0.7496, 0.9092], ["Ti", 0.8287, 0.5364, 0.8925], ["O", 0.4115, 0.9346, 0.8714], ["Ti", 0.9111, 0.0273, 0.9428], ["O", 0.5973, 0.1363, 0.9955], ["O", 0.9638, 0.8948, 0.9724], ["Ti", 0.5422, 0.1106, 0.6305], ["Ti", 0.2021, 0.5721, 0.749], ["O", 0.6435, 0.9354, 0.6439], ["Ti", 0.1807, 0.6916, 0.6505], ["O", 0.6483, 0.2272, 0.8003], ["Ti", 0.9936, 0.238, 0.7781], ["Ti", 0.7318, 0.7567, 0.823], ["Ti", 0.4001, 0.3298, 0.5014], ["Ti", 0.4821, 0.6164, 0.666], ["O", 0.4684, 0.7863, 0.9548], ["O", 0.5264, 0.7293, 0.6167], ["O", 0.4972, 0.1992, 0.5114], ["O", 0.7023, 0.4025, 0.8772], ["Ti", 0.423, 0.8575, 0.821], ["O", 0.2356, 0.5035, 0.953], ["O", 0.0524, 0.5873, 0.6412], ["O", 0.3652, 0.87, 0.4409], ["O", 0.2304, 0.1255, 0.6288], ["O", 0.1089, 0.4712, 0.7187], ["O", 0.9871, 0.7344, 0.5274], ["O", 0.3051, 0.8828, 0.7782], ["Ti", 0.5451, 0.3644, 0.9002], ["Ti", 0.3766, 0.5368, 0.8403], ["O", 0.1019, 0.2074, 0.5603], ["O", 0.066, 0.6775, 0.9656], ["Ti", 0.7662, 0.3841, 0.7198], ["O", 0.1947, 0.7146, 0.7094], ["O", 0.1345, 0.1205, 0.993], ["Ti", 0.3954, 0.6883, 0.5734], ["O", 0.3065, 0.4815, 0.7827], ["O", 0.1888, 0.8478, 0.6305], ["O", 0.8387, 0.883, 0.8074], ["O", 0.8356, 0.7915, 0.7226], ["O", 0.0616, 0.8888, 0.747], ["Ti", 0.5552, 0.144, 0.7431], ["O", 0.6241, 0.3538, 0.5597], ["Ti", 0.0645, 0.4936, 0.8348], ["O", 0.3111, 0.0755, 0.5424], ["O", 0.9486, 0.1919, 0.9543], ["Ti", 0.8159, 0.1613, 0.6724]]}, "definitions": "The barrier for holes is the channel's valence edge less the insulator's, and that for electrons is the insulator's conduction edge less the channel's. By our own rule, the glass's valence edge passes over one filled level for every 20 anions, which in oxides usually puts it 0.2 to 0.7 eV under the highest, and with nitrogen can put it further. Its conduction edge passes over up to as many empty levels that are spread over fewer than ten atoms.", "notes_on_the_results": {"why_null": "Most of this design's stacks have no gap, so charge can cross their interfaces and pin the line-up. The mean barriers are left null, as are those of each stack with no gap."}, "run_times": ["r²SCAN and HSE06 on the channel's crystal in our DFT code (8 atoms): 26 s on 16 vCPUs (Intel Xeon).", "melt, quench and vibrations of the glass with PET-MAD, 6 runs (105 atoms): 1,273 to 3,228 s each on 4 vCPUs (AMD EPYC, Intel Xeon).", "r²SCAN relaxation of the glass in our DFT code, 6 runs (105 atoms): 143 to 1,404 s each on 16 vCPUs (AMD EPYC, Intel Xeon).", "levels of the glass in our DFT code, once with HSE06 and twice with dielectric-dependent PBE0, 6 runs (105 atoms): 282 to 732 s each on 16 vCPUs (AMD EPYC).", "melt and quench of the insulator on the channel with PET-MAD, 10 runs (218 atoms): 821 to 1,758 s each on 16 vCPUs (AMD EPYC, Intel Xeon).", "r²SCAN relaxation of the stack in our DFT code, 10 runs (218 atoms): 138 to 265 s each on 16 vCPUs (AMD EPYC)."]}